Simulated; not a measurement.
{"formula": "LaPt2B2C", "space_group": "I4/mmm", "property": "surface energy and work function", "of": {"face": "(0 0 1)", "termination": "half a plane of Pt, with B at 1.20 Å beneath it as cut"}, "method": {"name": "r²SCAN on a slab", "program": "dft", "known_error": "In our r²SCAN tests, work functions were 0.2 eV too low on average and up to 0.7 (37 faces of 16 crystals), and five elements' mean surface energies within 21% of measurement; compounds' are untested."}, "notes": ["The surface stress is rough: in our test on one face of a metal, it went from 0.8 to 1.9 N/m with the mesh and the thickness.", "The cut leaves half of one plane on each side, and a face that ends in a whole plane can have very different values.", "The cut breaks 26.5 La–Pt (3.32 Å), 26.5 Pt–B (2.28 Å) and 13.3 Pt–Pt (2.75 Å) bonds per nm², besides 13.3 La–B (3.89 Å) contacts, for the two new faces together.", "The slab is bare and stoichiometric. A learned potential (PET-OMat) chose its cut and starting positions, from which r²SCAN relaxed it. A reconstruction may have been missed, and no other thickness was tried.", "The values leave out spin–orbit coupling."], "structure": {"cell": {"a": 3.883, "c": 10.751}, "sites": [["La", "2a", 0, 0, 0], ["Pt", "4d", 0, 0.5, 0.25], ["B", "4e", 0, 0, 0.3619], ["C", "2b", 0, 0, 0.5]], "relaxed_in": "r²SCAN", "starting_structure": "a calculated one from the Materials Project", "slab": {"atoms": 36, "thickness_A": 16.1, "surface_cell": {"a": 5.49, "b": 5.49, "gamma": 90.0}}}, "values": {"surface_energy_J_per_m2": 1.63, "work_function_eV": 4.4, "tensile_surface_stress_averaged_over_directions_N_per_m": -0.2, "outer_atoms_move_out_from_slab_middle_A": {"Pt": -0.19}}, "ground_state": {"method": "r²SCAN", "program": "dft", "energy_above_hull_meV_per_atom": 20, "magnetic_order": "none"}, "notes_on_the_results": {"notes": ["Another cut of this face gives 1.81 J/m², as the mean of its two sides."]}, "run_times": {"this_property": ["The learned potential PET-OMat, first guess at the structure, which DFT may not use (6 atoms): 10 s on 4 vCPUs (AMD EPYC).", "The learned potential PET-OMat, screening and relaxations of candidate slabs, 3 runs (at most 112 atoms): from 36 s (1 face) to 5.0 min (12 faces) on 16 vCPUs (AMD EPYC), summing to 6.6 min.", "r²SCAN relaxation in a fixed cell, 4 runs (cell with vacuum): from 17 s (18 atoms, 100 k-points, 6 steps) to 68 s (48 atoms, 30 k-points, 7 steps) on 16 vCPUs (AMD EPYC), summing to 2.8 min.", "r²SCAN single point, 6 runs: from 18 s (12 atoms, 1,300 k-points) to 77 s (48 atoms, 63 k-points, cell with vacuum) on 16 vCPUs (AMD EPYC), summing to 3.7 min.", "r²SCAN single point, 2 runs (6 atoms): 43 s (2,548 k-points) and 82 s (2,430 k-points) on 4 vCPUs (AMD EPYC).", "Together these used 3.6 vCPU-hours.", "These runs were for 4 cuts of its faces together."]}}